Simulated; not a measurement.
{"formula": "NiRh3Ga2", "space_group": "P4/mmm", "property": "magnetic moments under pressure", "method": {"name": "r²SCAN, from cells of slightly less and more volume with the shape and atoms relaxed, at 0 K", "program": "dft", "known_error": "In our tests of r²SCAN on three strongly magnetic metals, the net moment's fall with pressure was within 12% of the measured one in two of them, but three times too small in YFe₂, and in 29 crystals whose d ln m/d ln V was 1 or more, another meta-GGA found no magnetic order in half, and typically differed by a factor of two in the rest."}, "notes": ["The remaining notes are on the crystal's structure and ground state.", "r²SCAN can give a metal moments that are too large, or that the real one lacks, and can choose the wrong order."], "caution": "Some of these results are doubtful; see the notes after them.", "structure": {"cell": {"a": 2.989, "c": 8.843}, "sites": [["Ni", "1a", 0, 0, 0], ["Rh", "1d", 0.5, 0.5, 0.5], ["Rh", "2h", 0.5, 0.5, 0.1645], ["Ga", "2g", 0, 0, 0.3263]], "relaxed_in": "r²SCAN", "starting_structure": "a calculated one from the Alexandria database"}, "values": {"log_moment_slope_with_log_volume": 0.67, "hydrostatic_bulk_modulus_GPa": 218}, "ground_state": {"method": "r²SCAN", "program": "dft", "energy_above_hull_meV_per_atom": 52, "magnetic_order": "ferromagnetic"}, "notes_on_the_results": {"notes": ["With 2% less and more volume (steps of 0.02 in ln V), and the shape and atoms relaxed, in the same magnetic order, the pressure changes by +4.57 and −4.14 GPa, which is a bulk modulus of 218 GPa. Each 1% of volume changes a by 0.33% and c by 0.34%.", "The integral of the spin density's size, which is 0.38 μB per atom, changes by −1.38% when squeezed and by +1.31% when stretched, so d ln m/d ln V is 0.67. The net moment changes by −0.016 and +0.014 μB per formula unit.", "Its elastic constants didn't settle whether the structure is mechanically stable, and these results are for it with its symmetry kept.", "The remaining notes are on the crystal's structure and ground state.", "The crystal lies 52 meV per atom above another structure of this formula, one built by analogy with a form of TmRh₃Ga₂, in space group P-3m1."]}, "run_times": {"this_property": ["r²SCAN relaxation in a fixed cell, 7 runs (6 atoms, 1,152 k-points, spin-polarised): from 12 s (3 steps) to 23 s (4 steps) on 16 vCPUs, summing to 2.0 min."]}}